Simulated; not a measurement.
{"formula": "Mg13In3", "space_group": "Amm2", "property": "orbital make-up of the electronic states", "method": {"name": "r²SCAN, with Löwdin's projections of the states", "program": "our DFT code", "known_error": "In our tests on 61 crystals, our DFT code and VASP agreed within 0.05 eV on a centre and 1 point on a share nine times in ten, but another choice of orbitals often changes a share by 10 to 60% of itself, and typically moves a centre by 0.1 eV, or by 0.3 for an early metal's d and 0.7 for a metal's p."}, "notes": ["Our DFT code projects the states on free atoms' orbitals, made orthogonal by Löwdin's method, and our own script averages over energy, so counts and shares are approximate.", "A shell's centre is the mean energy of the middle 80% of its filled states, over all its element's atoms, and its marks are the means around their 10% and 90% points. Its count includes its share of the bonds, so a formally empty shell has one too.", "Energies are from the Fermi level, and states are counted down to −17 eV. A shell may have gaps between its marks, so its centre is a mean and needn't be a level. Weight in a distant band can pull a mark far out, and the centre too.", "Densities of states are of both spins, and are converged to about 5%, except beside narrow peaks and in dips. Those at the Fermi level are averaged over about 0.1 eV, so beside a steep edge they take in its tail.", "These states are calculated without spin–orbit coupling, which would split In 5p."], "caution": "Some of these results are doubtful; see the notes after them.", "structure": {"cell": {"a": 6.431, "b": 10.289, "c": 10.972}, "sites": [["Mg", "2a", 0, 0, 0.0001], ["Mg", "2a", 0, 0, 0.4984], ["Mg", "2b", 0.5, 0, 0], ["Mg", "4c", 0.2469, 0, 0.2475], ["Mg", "4d", 0, 0.2508, 0.3294], ["Mg", "4e", 0.5, 0.251, 0.3302], ["Mg", "8f", 0.2511, 0.2507, 0.0805], ["In", "2b", 0.5, 0, 0.4892], ["In", "4c", 0.2492, 0, 0.7511]], "relaxed_in": "r²SCAN", "starting_structure": "a calculated one from the Alexandria database"}, "values": {"filled_shells": {"In 5s": {"electrons_per_atom": 1.6, "centre_eV": -5.42, "lower_mark_eV": -8.2, "upper_mark_eV": -1.4}, "In 5p": {"electrons_per_atom": 3.2, "centre_eV": -2.95, "lower_mark_eV": -6.1, "upper_mark_eV": -0.7}}, "states_at_the_fermi_level_per_eV_per_atom": 0.34, "mean_states_per_eV_per_atom_in_ranges_from_the_fermi_level": {"−1.5 to 0 eV": 0.36, "−0.3 to 0 eV": 0.37, "0 to 0.3 eV": 0.38, "0 to 1.5 eV": 0.43}, "shares_at_the_fermi_level_percent": {"In 5p": 20, "In 5s": 6, "the rest": 74}, "states_at_the_fermi_level_per_eV_per_atom_of_its_element": {"In 5s": 0.12, "In 5p": 0.36}}, "ground_state": {"method": "r²SCAN", "program": "our DFT code", "energy_above_hull_meV_per_atom": 37, "magnetic_order": "none"}, "notes_on_the_results": {"notes": ["Within 1.5 eV of the Fermi level the density of states, per eV and atom and averaged over about 0.1 eV, is highest (0.46) at +0.95 eV. Within 1.5 eV of the Fermi level it is lowest (0.32) at −0.70 eV.", "The rest of the states lies in shells that aren't named, such as most elements' outer s, or in no orbital, as between the atoms. At the Fermi level it is so large that the named shells are a poor description. Most metals' empty p shells aren't projected on, so their neighbours' counts and shares take in part of that weight."]}, "run_times": {"this_property": ["Our DFT code, r²SCAN single point with density of states (16 atoms, 150 k-points, 810-point k-mesh for the density of states): 74 s on 16 vCPUs (AMD EPYC)."]}}